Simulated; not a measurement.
{"formula": "CsFeMoF6", "space_group": "Imma", "property": "magnetic ground state among collinear orders", "method": {"name": "r²SCAN+U (U = 2.5 eV on Fe and 2.7 eV on Mo)", "program": "dft", "known_error": "On oxides and halides with a U in our tests, it told rightly whether a magnet has a net moment or is an antiferromagnet in 158 of 184, missed measured ordered moments by 0.3 μB on average, and gave an order to 10 of 11 that really have none. Its competing phases and elements may have used any of our builds. Put on one zero, their energies agreed within 0.13 meV per atom in nine of ten, but about one magnetic run in fifty ended in another state."}, "notes": ["The moments are spins alone, and a site's is that within a sphere whose radius is about 0.4 of its atom's shortest bond. That holds only a third to three quarters of a 4d or 5d ion's spin.", "A label such as F2 counts that element's sites, in the structure's order.", "The gap in r²SCAN+U may be too narrow, but a U on Mo or W can also open a gap in a crystal that is really a metal."], "caution": "Some of these results are doubtful; see the notes after them.", "values": {"magnetic_order": "ferrimagnetic", "kind_of_order_is_decided_in_this_method": false, "net_moment_μB_per_formula_unit": 3.0, "magnetisation_T": 0.22, "site_moments_μB": {"Fe": [3.44, -3.44], "Mo": 1.73, "F2": 0.04, "F3": [0.05, 0.01]}, "list_of_orders": [{"order": "the ground state's order (spins opposed in all of the Fe–Fe pairs at 3.73 Å, half of the Fe–Mo pairs at 3.82 Å, none of the Mo–Mo pairs at 3.84 Å and none at 6.60 Å)", "energy_meV_per_magnetic_atom": -11.4}, {"order": "spins opposed in all of the Fe–Fe pairs at 3.73 Å, half of the Fe–Mo pairs at 3.82 Å, none of the Mo–Mo pairs at 3.84 Å and all at 6.60 Å", "energy_meV_per_magnetic_atom": -11.4}, {"order": "spins opposed in all of the Fe–Fe pairs at 3.73 Å, half of the Fe–Mo pairs at 3.82 Å, all of the Mo–Mo pairs at 3.84 Å and all at 6.60 Å", "energy_meV_per_magnetic_atom": -11.2}, {"order": "Fe opposed to Mo (spins opposed in none of the Fe–Fe pairs at 3.73 Å, all of the Fe–Mo pairs at 3.82 Å, none of the Mo–Mo pairs at 3.84 Å and none at 6.60 Å)", "energy_meV_per_magnetic_atom": -9.2}, {"order": "parallel spins", "energy_meV_per_magnetic_atom": 0}]}, "structure": {"cell": {"a": 7.447, "b": 7.688, "c": 10.862}, "sites": [["Cs", "4e", 0, 0.25, 0.6056], ["Fe", "4c", 0.25, 0.25, 0.25], ["Mo", "4a", 0, 0, 0], ["F", "4e", 0, 0.25, 0.3135], ["F", "4e", 0, 0.25, 0.9254], ["F", "16j", 0.2043, 0.0497, 0.1215]], "relaxed_in": "r²SCAN+U (U = 2.5 eV on Fe and 2.7 eV on Mo)", "starting_structure": "a calculated one from the Alexandria database"}, "ground_state": {"method": "r²SCAN+U", "program": "dft", "energy_above_hull_meV_per_atom": 0}, "notes_on_the_results": {"notes": ["By their coarse meshes of k-points, the list's energies can be several meV off.", "The magnetic order is undecided, since the lowest states are too close to rank with confidence. One of them has opposed spins and no net moment, and the values are for another. Spins are opposed in all of the Fe–Fe pairs at 3.72 Å and in half of the Fe–Mo pairs at 3.81 Å.", "This is the lowest state found from 12 collinear starts. The list's distances and energies, per Fe or Mo atom, are from rougher runs with fewer k-points, on the structure relaxed from parallel spins. With the two compared states relaxed and with the full k-points, this state lies 11.8 meV per Fe or Mo atom below parallel spins. The gap depends on the order: in r²SCAN+U and on the same k-points, another state, with opposed spins and no net moment, has a gap that is 0.05 eV wider. The list leaves out further states, from −11.2 up.", "The electrons with a U may settle in several states, and this is the lowest that a search found in this cell."]}}